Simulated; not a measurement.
{"formula": "NaLi2CuBr4", "space_group": "I-42m", "property": "point defect", "of": {"defect": "Mg on Cu's site"}, "method": {"name": "HSE06 supercell at one k-point, with the atoms held where r²SCAN+rVV10 left them after a search in PBEsol, and corrected for its size", "program": "VASP 6.6.1, with our DFT code for the band gap and the permittivities, and pydefect 0.10.1 for the correction"}, "notes": ["Charges from +1 to −1 were calculated, in a supercell of 48 atoms whose images lie 11.1 Å apart. There, at one mean-value k-point, away from Γ, VASP relaxed nine defect structures with PBEsol, and then, with r²SCAN+rVV10, the best at each charge that the defect held. A relaxation stops, often at its first step in the second functional, once it is predicted to gain under 4 meV more in the first or 8 meV in the second, and that gain is counted. One that runs out of steps may have up to 50 meV left. The size correction (after Kumagai and Oba) uses a static permittivity of 4.7.", "Only the nearest neighbours are listed, so longer bonds may be left out.", "The remaining notes are on the crystal's structure and ground state.", "r²SCAN binds monovalent Cu in halides too weakly against divalent Cu and the metal, by 0.3 to 0.5 eV for each Cu atom in our tests against measurement. So it makes the real CuCl, CuBr and CuI unstable, and halides with less Cu too stable.", "r²SCAN+rVV10 puts Cu's and Ag's filled d levels too high, so such a compound's gap is typically 1 to 2 eV too narrow, and can close."], "caution": "Some of these results are doubtful; see the notes after them.", "structure": {"cell": {"a": 6.039, "c": 11.353}, "sites": [["Na", "2a", 0, 0, 0], ["Li", "4d", 0, 0.5, 0.25], ["Cu", "2b", 0, 0, 0.5], ["Br", "8i", 0.2263, 0.2263, 0.3675]], "relaxed_in": "r²SCAN+rVV10", "starting_structure": "a calculated one from the Alexandria database"}, "values": {"host_band_gap_eV": 4.03, "stable_charges": null, "transition_levels": [{"charges": "+1/0", "above_valence_band_eV": null, "below_conduction_band_eV": null}, {"charges": "0/-1", "above_valence_band_eV": null, "below_conduction_band_eV": null}]}, "ground_state": {"method": "r²SCAN+rVV10", "program": "our DFT code", "energy_above_hull_meV_per_atom": 66, "magnetic_order": "none"}, "notes_on_the_results": {"notes": ["VASP then ran HSE06 on four of the defect's structures and on the perfect cell, with the atoms held. Those are the states that were stable in r²SCAN or might become so, and the hybrid hasn't tested any other charge. The valence-band top is the perfect cell's highest level, moved by r²SCAN's step from its k-point to the true top, and the gap of 4.0 eV is HSE06's by our DFT code.", "As the Fermi level rises through the gap, the defect's charge seems to go from +1 to 0, then −1. (+1/0) isn't settled: at a charge of 0, the study in r²SCAN, with self-interaction taken out, traps its electron, and the hybrid binds it less than that study does, and by under 0.6 eV if at all, on a structure from that study. Whatever that state's energy, the charges +1 and −1 cross 3.67 eV above the valence-band top and 0.36 eV below the conduction-band bottom, so the donor level is at least that deep. (0/−1) isn't settled: at a charge of 0, the study in r²SCAN, with self-interaction taken out, traps its electron, and the hybrid binds it less than that study does, and by under 0.6 eV if at all, on a structure from that study. The charge of −1 may not be stable at all, since the state at a charge of 0 may lie lower.", "Counting from the valence-band top, the study from r²SCAN+rVV10's energies, in the same gap, has (+1/0) at 3.13 eV. That study's energy at a charge of 0 isn't plain r²SCAN's, whose self-interaction tends to spread a carrier. The trapped electron's energy is taken from its orbital, as calculated in the same structure without that carrier. Not all of that study's levels are settled.", "At a charge of +1, it has 4 Br at 2.50 Å, where Cu had 4 Br at 2.45 Å. At a charge of −1, it has 4 Br at 2.82 to 3.10 Å, 2 Li at 3.05 to 3.16 Å and 1 Na at 3.11 Å, where Cu had 4 Br at 2.45 Å, and lies 0.8 Å off the site, and one Br atom has moved 1.0 Å away from the defect's site.", "With self-interaction taken out, the study in r²SCAN traps an electron 0.90 eV from the conduction-band bottom, at a charge of 0. Methods can differ by half an eV or more on such a carrier, even on one structure.", "At a charge of −1 at least one starting structure didn't settle, or rearranged the whole cell, and is left out.", "These further numbers aren't settled. A state at a charge of 0 isn't counted, since a carrier is bound less than in r²SCAN with its self-interaction taken out. If it is counted, then by HSE06's own states, at +1, 0 and −1, (+1/0) lies 0.47 eV below the conduction-band bottom, and (0/−1) lies 0.24 eV below the conduction-band bottom.", "No starting structure put a second electron into the first one's distortion, so a state with two may lie lower than any here, which would deepen its level or add one.", "HSE06 often makes so wide a gap too narrow, by a few tenths of an eV or, in the widest, by over 2 eV, so levels may lie further from one edge or both than is given, and one just inside the true gap may be missed."], "on_the_method": {"known_error": "Twenty donors' levels were 0.13 eV from measured ones on average, but the eight deeper than 0.1 eV were 0.3 off and the worst 1.2."}}, "run_times": {"this_property": ["Our DFT code, r²SCAN single point, 2 runs (8 atoms): 10 s (75 k-points) and 13 s (200 k-points) on 4 vCPUs (Intel Xeon).", "Our DFT code, r²SCAN single point with band energies, 3 runs (8 atoms): from 11 s (75 k-points, bands at 3 k-points) to 16 s (75 k-points, bands at 49 k-points) on 4 vCPUs (Intel Xeon), summing to 40 s.", "Our DFT code, HSE06 single point (8 atoms, 75 k-points): 33 s on 16 vCPUs (Intel Xeon).", "Our DFT code, r²SCAN DFPT Γ-point phonons, permittivity and Born charges with their ground state (8 atoms, 75 k-points, further k-points of its own for the field's response): 25 s on 16 vCPUs (Intel Xeon).", "pydefect, finite-size charge corrections, 13 runs: 2 s each on 4 vCPUs (Intel Xeon), summing to 26 s.", "Its runs, timed or not, include those on the perfect crystal, and the semilocal search for the defect's structures."]}}